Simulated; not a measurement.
{"step": "SiBr(CH3)3* → Si(CH3)3* + Br*", "face": "W(110)", "about": "Part of a network of reactions for the thermal atomic layer deposition of W on itself. The slab was cut from the crystal at rev-vdW-DF2's lattice (a = 3.172 Å), and is 6.7 Å thick, with its lowest 50% of atoms held. In rev-vdW-DF2's tests of this slab with Cl, CO and an adatom, a finer k-mesh than the energies' moved an energy of adsorption by up to 0.04 eV (2.1%), a wider cell (where the site was the same) by 0.010 eV (0.5%), and more held layers by 0.02 eV (0.8%), where the percentages are of those energies' mean size.", "method": "Plane-wave PAW DFT in our DFT code. rev-vdW-DF2 made the structures and vibrations, from starts that learned potentials proposed, and r²SCAN+rVV10, optB88-vdW and RPBE are single points on those structures. optB88-vdW is close kin to rev-vdW-DF2, so their agreement shows little, and RPBE has no dispersion, so it binds large fragments too weakly. A star marks what is adsorbed. Each fragment is alone in its cell on a clean face, where a film that grows is crowded and rough. Energies are electronic, with no zero-point energy unless they say so. The slab is W64, with its lowest 32 atoms held, in a cell of 1.14 nm² by 27.5 Å, with a dipole correction. Its k-mesh is 3×3 for structures and 3×3 for energies, which are extrapolated from a Gaussian smearing of 0.2 eV. Each energy had a search for lower electronic states. rev-vdW-DF2's also tested for a magnet, and the other methods have spin only where it found one. Wavenumbers are with the slab held still, so by the reduced mass the stretch of a bond to one of its atoms is too low, by up to about half where that atom is much the lighter. Reactants and products are each at their lowest found, and apart, from runs that aren't among those timed here. For a metal complex that any cycle doses, a whole silane, H2, O2, O3 and N2O, that is only among the forms in which it lands from the gas. Free molecules and solids were relaxed in rev-vdW-DF2 too, in cells and meshes of their own, and each method has one cutoff for them and the slab. Atoms count as bonded within 1.22 times the sum of their covalent radii plus 0.1 Å, and hollows of different stacking aren't told apart.", "search": "The learned potential PET-MAD began 18 scans and 40 guesses with the bonds half made, and refined the lowest, which it also tried at 24 other places. Another learned potential climbed from 32 copies of the lowest tops. DFT tried 4 of the lowest paths, and a lower one may exist. Moves between sites and conformers are taken to be faster than the step. One calculator jumped between all these structures, which is the likely cause of any warning on its trajectory's energy.", "known_errors": ["Against 15 barriers of small molecules on Ru, Rh, Ir and NiAl, derived from measurements (three are those of functionals that match molecular beams, one of them RPBE), the mean absolute error was 0.41 eV (46% of the mean size) in rev-vdW-DF2, 0.50 (55%) in r²SCAN+rVV10, 0.35 (39%) in optB88-vdW and 0.16 (18%) in RPBE. On average rev-vdW-DF2 put the 7 from the gas 0.56 eV (77%) too low, the 5 splittings on the surface 0.29 eV (31%) too low and the 3 recombinations 0.28 eV (22%) too high. In rev-vdW-DF2, 29 differences between them of over 0.2 eV (0.87 on average) were 58% off, and 86% had the right sign. So rev-vdW-DF2 missed our pass mark (0.2 eV and 25%, with differences under 50% off and 85% right in sign). RPBE met it. Trends between faces are barely tested. No measured case had a halogen, a precursor or a large ligand, or was on Mo or a silicide.", "A random 162 steps were searched again on PET-MAD alone, about three times as hard and from another seed. In rev-vdW-DF2 its top was over 0.1 eV lower (about 14% of a typical barrier) in 24, and that much higher in 11. Only 10 of the lower ones were converged saddles that lead to the products, and those were at most 0.5 eV lower.", "As a test of the program alone, VASP made r²SCAN+rVV10 single points on the same structures for 1099 steps of smaller fragments without spin. Its barriers differed from our DFT code's by a mean 0.004 eV (0.6% of their mean size), and by at most 0.03."], "outcome": "The top is a saddle that was converged on DFT's forces, with a negative curvature along its mode. DFT relaxations from its two sides gave the structures before and after it. Those could stop at 0.05 eV/Å, so either may be a shelf and no true minimum.", "top_above_the_reactants_eV": {"rev-vdW-DF2": 0.3, "r²SCAN+rVV10": 0.27, "optB88-vdW": 0.38, "RPBE": 0.57, "range": "0.30 eV, 79% of their mean size (0.11 eV without RPBE)"}, "top_above_the_free_molecule_eV": {"rev-vdW-DF2": -0.47, "r²SCAN+rVV10": -0.63, "optB88-vdW": -0.47, "RPBE": 0.66, "range": "1.29 eV, 231% of their mean size (0.16 eV without RPBE)", "signs": "differ, but only by RPBE's"}, "reaction_energy_eV": {"rev-vdW-DF2": -1.67, "r²SCAN+rVV10": -1.99, "optB88-vdW": -1.45, "RPBE": -1.07, "range": "0.92 eV, 60% of their mean size (0.54 eV without RPBE)", "signs": "agree"}, "rates": {"about": "By transition-state theory, at kT/h over the highest in free energy of the top and the two sides, with no tunnelling, diffusion or count of equivalent paths. Where two fragments meet, a constant is per site, and is to be multiplied by both coverages. The adsorbate's atoms vibrate harmonically on a rigid slab, with imaginary modes and those under 50 cm⁻¹ raised to that, which understates the entropy of what is loosely bound.", "°C": [200, 300, 400], "forward": {"rev-vdW-DF2_zero_point_change_to_the_top_eV": -0.02, "rev-vdW-DF2_prefactor_over_the_top_at_300_°C_per_s": "1.4e+12", "log10_rate_constant_per_s": {"rev-vdW-DF2": [9.1, 9.7, 10.0], "r²SCAN+rVV10": [9.5, 10.0, 10.3], "optB88-vdW": [8.4, 9.0, 9.5], "RPBE": [6.3, 7.4, 8.1], "range": [3.2, 2.6, 2.2], "range_without_RPBE": [1.1, 1.0, 0.8]}}, "backward": {"rev-vdW-DF2_zero_point_change_to_the_top_eV": 0.02, "rev-vdW-DF2_prefactor_over_the_top_at_300_°C_per_s": "8.4e+13", "log10_rate_constant_per_s": {"rev-vdW-DF2": [-7.4, -3.6, -1.0], "r²SCAN+rVV10": [-10.4, -6.1, -3.1], "optB88-vdW": [-5.8, -2.3, 0.2], "RPBE": [-3.7, -0.6, 1.6], "range": [6.7, 5.5, 4.7], "range_without_RPBE": [4.6, 3.8, 3.3]}}, "from_the_gas": {"about": "Of an ideal gas that is trapped at every collision, and then either leaves or takes this step, on 15 sites a nm².", "collisions_per_site_and_s_at_10_Pa": [6500.0, 5900.0, 5500.0], "log10_chance_per_collision": {"rev-vdW-DF2": [-0.1, -0.3, -0.6], "r²SCAN+rVV10": [0.0, 0.0, -0.1], "optB88-vdW": [-0.1, -0.3, -0.6], "RPBE": [-11.3, -9.9, -8.9], "range": [11.3, 9.9, 8.8], "range_without_RPBE": [0.1, 0.3, 0.5]}}}, "in_rev-vdW-DF2": {"apart": {"SiBr(CH3)3*": "Br to 1 W", "Br*": "Br to 3 W", "Si(CH3)3*": "Si to 3 W; C to 1 W (×2); H to 1 W (×2)"}, "along_the_path": {"before": {"eV_against_the_top_on_the_structures_mesh": -0.3, "parting_Si5–Br14_Å": 2.34, "bonded": "Br to 1 W"}, "top": {"eV_against_the_top_on_the_structures_mesh": 0.0, "parting_Si5–Br14_Å": 2.66, "bonded": "Br to 3 W"}, "after": {"eV_against_the_top_on_the_structures_mesh": -1.93, "parting_Si5–Br14_Å": 4.47, "bonded": "C to 1 W (×2); H to 1 W (×2); Si to 3 W; Br to 3 W"}}, "at_the_top": {"bonds_to_the_slab_Å": {"Br14–W(s)": [2.72, 2.81, 2.81]}, "own_bonds_Å": {"C1–Si5": 1.87, "Si5–C6": 1.87, "Si5–C10": 1.88, "Si5–Br14": 2.66}, "bader_charge_e": -0.15, "bader_charges_e": {"C1": -0.75, "Si5": 2.42, "C6": -0.75, "C10": -0.71, "Br14": -0.55}, "work_function_eV": {"clean": 5.02, "with_it": 3.8}, "d_band_centre_of_the_bonded_atoms_when_clean_eV": 0.0, "largest_move_of_a_slab_atom_Å": 0.07, "wavenumbers_cm-1": "105i 26 30 45 75 88 119 121 166 182 189 193 202 227 249 590 664 672 674 726 742 802 826 848 1222 1226 1241 1372 1379 1381 1384 1405 1412 2890 2891 2930 2957 2958 3005 3012 3014 3032", "structure_Å": "C1 0.00 0.00 3.55; H2 -0.45 0.13 4.55; H3 0.01 -1.07 3.32; H4 -0.64 0.51 2.82; Si5 1.72 0.73 3.61; C6 1.82 2.59 3.55; H7 1.12 3.02 2.81; H8 2.83 2.95 3.31; H9 1.55 2.98 4.54; C10 2.59 0.13 5.17; H11 3.62 0.49 5.23; H12 2.04 0.52 6.04; H13 2.60 -0.97 5.23; Br14 3.56 -0.57 2.21; W(s) 3.19 -2.28 0.01; W(s) 2.22 0.37 0.03; W(s) 5.05 0.34 0.01"}}, "notes": ["SiBr(CH3)3* is taken as it lands from the gas, with no full bond from its Si to the slab. A form with one may be much lower, and may be the one in which it lands on another face."], "run_times": ["a search for a fragment's poses with the learned potential PET-MAD (78 atoms): 536 s on 16 vCPUs (AMD EPYC).", "a search for a step's saddles with the learned potential PET-MAD (78 atoms): 1,018 s on 16 vCPUs (AMD EPYC).", "rev-vdW-DF2 search for a saddle and its ends in our DFT code, with the learned potential PET-MAD choosing the steps, 2 runs (78 atoms): 1,468 to 2,035 s each on 16 vCPUs (AMD EPYC).", "rev-vdW-DF2 relaxation of a slab in our DFT code (64 atoms): 78 s on 16 vCPUs (Intel Xeon).", "rev-vdW-DF2 single point on a slab in our DFT code, with a search for lower electronic states, 3 runs (64 to 78 atoms): 57 to 602 s each on 16 vCPUs (AMD EPYC, Intel Xeon).", "r²SCAN+rVV10 single point on a slab in our DFT code, with a search for lower electronic states, 2 runs (64 to 78 atoms): 232 to 242 s each on 16 vCPUs (AMD EPYC, Intel Xeon).", "optB88-vdW single point on a slab in our DFT code, with a search for lower electronic states, 2 runs (64 to 78 atoms): 48 to 55 s each on 16 vCPUs (AMD EPYC).", "RPBE single point on a slab in our DFT code, with a search for lower electronic states, 2 runs (64 to 78 atoms): 58 to 67 s each on 16 vCPUs (Intel Xeon).", "searches for saddles and their ends with a learned potential, and not DFT (78 atoms): 7 s on one shared H100.", "rev-vdW-DF2 force constants of an adsorbate by finite differences in our DFT code, 3 runs (78 atoms): 1,525 to 1,911 s each on 16 vCPUs (Intel Xeon)."]}